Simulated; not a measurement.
{"formula": "ZnAlPSe", "space_group": "R3m", "property": "relaxed structure and formation energy", "method": {"name": "r²SCAN", "program": "dft", "known_error": "On compounds other than oxides and halides in our tests, it missed measured formation enthalpies by 0.06 eV per atom and volumes by 1.6% on average. Its competing phases and elements may have used any of our builds. Put on one zero, their energies agreed within 0.13 meV per atom in nine of ten, but about one magnetic run in fifty ended in another state."}, "notes": ["A learned potential took the relaxation's first steps, and DFT finished it. No distortion of lower symmetry was looked for, except any that an order of spins or orbitals brings, so the crystal may be unstable against one.", "The hull is built from a list of measured and predicted phases of these elements, in the same method. Most of those were relaxed by a learned potential and then loosely by DFT, which in a few left the potential's cell as it was.", "Our list of phases has no other structure of this formula, so none was compared.", "The gap in r²SCAN is typically 20 to 30% too narrow, by our tests."], "values": {"formation_energy_eV_per_atom": -0.789, "energy_above_hull_meV_per_atom": 9, "cohesive_energy_eV_per_atom": 3.53, "band_gap_eV": 2.49, "gap_is_direct": false, "least_direct_gap_eV": 2.64, "density_g_per_cm3": 3.91, "volume_Å3_per_atom": 21.49, "magnetic_order": "none", "dimensions_of_bonding": 3, "is_polar": true, "nearest_neighbours_Å": {"Zn–P": 2.33, "Al–P": 2.37, "Al–Se": 2.44}, "neighbours": {"Zn": "1 P at 2.33 Å and 3 Se at 2.46 Å [ZnPSe₃ tetrahedron, angles 106 to 113°]", "Al": "3 P at 2.37 Å and 1 Se at 2.44 Å [AlP₃Se tetrahedron]", "P": "1 Zn at 2.33 Å and 3 Al at 2.37 Å", "Se": "1 Al at 2.44 Å and 3 Zn at 2.46 Å"}, "shortest_distances_of_other_pairs_Å": {"Zn–Al": 3.79, "Zn–Zn": 3.92, "Al–Al": 3.92}, "lowest_mixture_of_other_formulas": [{"formula": "AlP", "space_group": "F-43m", "share_of_atoms": 0.5, "formation_energy_eV_per_atom": -0.746, "structure_is_from": "the Materials Project"}, {"formula": "ZnSe", "space_group": "F-43m", "share_of_atoms": 0.5, "formation_energy_eV_per_atom": -0.851, "structure_is_from": "the Materials Project"}], "energy_above_that_mixture_meV_per_atom": 9}, "structure": {"cell": {"a": 3.924, "c": 19.337}, "sites": [["Zn", "3a", 0, 0, 0], ["Al", "3a", 0, 0, 0.4908], ["P", "3a", 0, 0, 0.1207], ["Se", "3a", 0, 0, 0.617]], "relaxed_in": "r²SCAN", "before_relaxation": {"source": "a calculated one, made by putting other elements into a structure from the Materials Project or the Crystallography Open Database and relaxing it with the learned potential PET-OMat", "space_group": "R3m", "cell": {"a": 3.961, "c": 19.488}, "sites": [["Zn", "3a", 0, 0, 0], ["Al", "3a", 0, 0, 0.4906], ["P", "3a", 0, 0, 0.1209], ["Se", "3a", 0, 0, 0.6167]]}}, "notes_on_the_results": {"notes": ["Through its 1 P and 3 Se, Zn shares corners with 6 Zn (Zn–Se–Zn 106°) and 6 Al. Through its 3 P and 1 Se, Al shares corners with 6 Zn and 6 Al (Al–P–Al 111°).", "The formation energy is relative to hcp Zn, fcc Al, black P (measured enthalpies usually start from red P or else from white P, which lies higher) and trigonal Se.", "No moments survive from a start with parallel spins.", "The band gap is indirect, from Γ to the zone-boundary point k = (0, 0.5, 1). The least direct gap lies at Γ. Here k is in the reciprocal axes of the conventional cell."]}, "run_times": {"relaxation_and_ground_state": ["The learned potential PET-MAD, first guess at the structure, which DFT may not use (4 atoms): 14 s on 4 vCPUs (Intel Xeon).", "r²SCAN single point, 2 runs (4 atoms): 4 s (108 k-points, spin-polarised) and 6 s (500 k-points) on 4 vCPUs.", "r²SCAN relaxation (4 atoms, 108 k-points, 4 steps): 4 s on 4 vCPUs (Intel Xeon 6975P-C).", "r²SCAN single point with band energies, 2 runs (4 atoms, 108 k-points): 4 s (bands at 88 k-points) and 5 s (bands at 8 k-points) on 4 vCPUs.", "Together these used 2.5 vCPU-minutes."]}}